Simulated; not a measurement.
{"fragment": "Al(C2H5)(dmap)", "formula": "AlC7H17NO", "abbreviations": {"dmap": "1-dimethylamino-2-propoxide, C5H12NO"}, "face": "θ-CuAl₂(001)", "about": "Part of a network of reactions for the thermal atomic layer deposition of CuAl2 on itself. The slab was cut from the crystal at rev-vdW-DF2's lattice (a = 6.044, c = 4.870 Å), and is 7.1 Å thick, with its lowest 55% of atoms held and Al outermost. In rev-vdW-DF2 it had the lowest surface energy of 29 endings of 9 low-index faces that aren't polar, each in its smallest cell, at chemical potentials midway between those of the film's equilibria with its two neighbouring solids. In rev-vdW-DF2's tests of this slab with Cl, CO and an adatom, a finer k-mesh than the energies' moved an energy of adsorption by up to 0.07 eV (5.8%), a wider cell (where the site was the same) by 0.02 eV (1.8%), and more held layers by 0.10 eV (8.0%), where the percentages are of those energies' mean size. The film is taken to be this form of the crystal, though it may grow in another, or be amorphous.", "method": "Plane-wave PAW DFT. rev-vdW-DF2 made the structures and vibrations, from starts that learned potentials proposed, and r²SCAN+rVV10, optB88-vdW and RPBE are single points on those structures. optB88-vdW is close kin to rev-vdW-DF2, so their agreement shows little, and RPBE has no dispersion, so it binds large fragments too weakly. A star marks what is adsorbed. Each fragment is alone in its cell on a clean face, where a film that grows is crowded and rough. Energies are electronic, with no zero-point energy unless they say so. The slab is Al80Cu30, with its lowest 60 atoms held, in a cell of 1.83 nm² by 25 Å, with a dipole correction. Its k-mesh is 2×2 shifted for structures and 3×3 for energies, which are extrapolated from a Gaussian smearing of 0.2 eV. Each energy had a search for lower electronic states. rev-vdW-DF2's also tested for a magnet, and the other methods have spin only where it found one. Free molecules and solids were relaxed in rev-vdW-DF2 too, in cells and meshes of their own, and each method has one cutoff for them and the slab. Atoms count as bonded within 1.22 times the sum of their covalent radii plus 0.1 Å, and hollows of different stacking aren't told apart. Wavenumbers are with the slab held still, so by the reduced mass the stretch of a bond to one of its atoms is too low, by up to about half where that atom is much the lighter.", "search": "The learned potential PET-MAD relaxed 112 starts, which were made by docking it at random sites. It then tried 96 changes to the lowest. Another learned potential relaxed 144 more starts. DFT relaxed 4 of the proposed structures.", "known_errors": ["Against 9 binding energies of H, O and small molecules on Ru, Rh and Ir, derived from measurements, the mean absolute error was 0.33 eV (29% of the mean size) in rev-vdW-DF2, 0.49 (43%) in r²SCAN+rVV10, 0.33 (29%) in optB88-vdW and 0.29 (25%) in RPBE. In rev-vdW-DF2, all of them were too strong. RPBE's error is mostly that of NH₃ and two alkanes, which it binds too weakly or not at all. In rev-vdW-DF2, 7 differences between them of over 0.2 eV (0.61 on average) were 25% off, and 100% had the right sign. So rev-vdW-DF2 missed our pass mark (0.2 eV and 25%, with differences under 50% off and 85% right in sign). Trends between faces are barely tested. No measured case had a halogen, a precursor or a large ligand, or was on Mo or a compound.", "In all 26 whole reactions that were checked against tabulated enthalpies (of metal halides, carbonyls and RuO₄), all four methods put the way from the gaseous precursor to the film too far uphill, by a mean 1.6 to 1.9 eV a molecule (47% to 57% of the mean size). Their spread doesn't show this error, and how it's shared among the steps is unknown.", "A random 75 early fragments were searched again, about three times as hard and from another seed. In rev-vdW-DF2 that found a state over 0.1 eV lower (3% of a mean formation energy) in 6 of them, by at most 0.8 eV. The larger ones among them had had about 50 to 65 starts on PET-MAD, where later ones have 112."], "first_starts_that_became_something_else_on_PET-MAD": {"Al(dmap)* + C2H5*": 2}, "formation_energy_eV": {"reaction": "Al(solid) + 7 CH4(g) + H2O(g) + NH3(g) → Al(C2H5)(dmap)* + 8 H2(g)", "rev-vdW-DF2": 2.99, "r²SCAN+rVV10": 3.59, "optB88-vdW": 2.6, "RPBE": 5.74, "range": "3.14 eV, 84% of their mean size (0.99 eV without RPBE)", "signs": "agree"}, "in_rev-vdW-DF2": {"bonded": "Al to 3 Al; O to 1 Al", "bonds_to_the_slab_Å": {"Al1–Al(s)": [2.6, 2.94, 3.04], "O15–Al(s)": [1.9]}, "own_bonds_Å": {"Al1–C2": 2.0, "C2–C5": 1.54, "C9–C13": 1.52, "Al1–O15": 1.89, "C13–O15": 1.45, "C13–C16": 1.53, "Al1–N19": 2.12, "C16–N19": 1.49, "N19–C20": 1.48, "N19–C24": 1.48}, "bader_charge_e": "not given, as its basins were doubtful", "work_function_eV": {"clean": 4.06, "with_it": 3.09}, "largest_move_of_a_slab_atom_Å": 0.43, "poses_and_their_eV_above_it_on_the_structures_mesh": [["Al to 3 Al; O to 1 Al", 0.0], ["Al to 3 Al; O to 1 Al", 0.06], ["Al to 2 Al; O to 1 Al", 0.14], ["Al to 3 Al and 1 Cu; O to 1 Al", 0.31]], "structure_Å": "Al1 0.00 0.00 2.45; C2 -1.65 -0.30 3.54; H3 -1.41 -0.77 4.52; H4 -2.25 -1.05 3.01; C5 -2.50 0.97 3.76; H6 -2.78 1.43 2.80; H7 -3.44 0.76 4.30; H8 -1.96 1.74 4.33; C9 1.76 -3.44 3.54; H10 2.45 -3.74 4.34; H11 1.94 -4.07 2.67; H12 0.72 -3.61 3.88; C13 1.96 -1.97 3.18; H14 2.98 -1.84 2.78; O15 1.02 -1.56 2.16; C16 1.73 -1.06 4.39; H17 2.60 -1.09 5.07; H18 0.84 -1.39 4.94; N19 1.47 0.33 3.94; C20 2.70 0.94 3.37; H21 2.47 1.97 3.04; H22 3.04 0.37 2.49; H23 3.50 0.96 4.13; C24 0.99 1.17 5.06; H25 1.76 1.26 5.84; H26 0.74 2.17 4.68; H27 0.09 0.72 5.49; Al(s) 0.40 1.48 0.34; Al(s) -1.50 -0.76 -0.09; Al(s) 1.06 -1.67 0.27"}, "run_times": ["a search for a fragment's poses with the learned potential PET-MAD (137 atoms): 1,768 s on 16 vCPUs (Intel Xeon).", "relaxations with a learned potential, and not DFT (137 atoms): 38 s on one shared H100.", "rev-vdW-DF2 relaxation of a slab, 5 runs (110 to 137 atoms): 31 to 588 s each on 16 vCPUs (AMD EPYC, Intel Xeon).", "rev-vdW-DF2 single point on a slab, with a search for lower electronic states, 3 runs (110 to 137 atoms): 31 to 728 s each on 16 vCPUs (AMD EPYC, Intel Xeon).", "r²SCAN+rVV10 single point on a slab, with a search for lower electronic states, 2 runs (110 to 137 atoms): 165 to 327 s each on 16 vCPUs (AMD EPYC, Intel Xeon).", "optB88-vdW single point on a slab, with a search for lower electronic states, 2 runs (110 to 137 atoms): 66 to 81 s each on 16 vCPUs (AMD EPYC).", "RPBE single point on a slab, with a search for lower electronic states, 2 runs (110 to 137 atoms): 41 to 58 s each on 16 vCPUs (AMD EPYC).", "rev-vdW-DF2 force constants of an adsorbate by finite differences in the DFT code, 5 runs (137 atoms): 619 to 3,420 s each on 16 vCPUs (AMD EPYC, Intel Xeon)."]}